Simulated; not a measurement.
{"formula": "SrPdF4", "space_group": "I4/mcm", "property": "band gap", "method": {"name": "HSE06, without phonons or spin–orbit coupling, but for the values that name the coupling", "program": "dft", "known_error": "We have no test on such crystals, and in our tests on nine compounds of Pd, Pt or Ir without moments, none an oxide, fluoride or chloride, HSE06 missed the measured gap by 0.3 eV on average, either way."}, "notes": ["If this gap lies between the filled and the empty d levels of Pd, excitations within that shell can absorb light far below it.", "Coordinates of k are in the reciprocal axes of the conventional cell."], "values": {"band_gap_eV": 3.61, "gap_type": "direct", "valence_top_at": "zone-boundary point k = (0.5, 0.5, 0)", "conduction_bottom_at": "zone-boundary point k = (0.5, 0.5, 0)", "least_direct_gap_eV": 3.61, "band_gap_with_spin_orbit_eV": 3.58}, "structure": {"cell": {"a": 5.827, "c": 10.678}, "sites": [["Sr", "4a", 0, 0, 0.25], ["Pd", "4d", 0, 0.5, 0], ["F", "16l", 0.1698, 0.6698, 0.1319]], "relaxed_in": "r²SCAN", "starting_structure": "a calculated one from the Materials Project"}, "ground_state": {"method": "r²SCAN", "program": "dft", "energy_above_hull_meV_per_atom": 0, "band_gap_eV": 1.68, "magnetic_order": "none"}, "notes_on_the_results": {"notes": ["The valence bands are as high at the zone-boundary point k = (0, 0, 1), to within 0.01 eV.", "The gap with spin–orbit coupling is HSE06's, less the 0.03 eV that the coupling takes from the gap in r²SCAN on this structure."]}, "run_times": {"this_property": ["HSE06 single point with band energies (12 atoms, 75 k-points, bands at 2 k-points): 34 s on 16 vCPUs (AMD EPYC).", "r²SCAN+SOC single point with band energies (12 atoms, 75 k-points, with a search for the band edges): 33 s on 16 vCPUs (AMD EPYC).", "Together these used 18 vCPU-minutes.", "Of these, the runs added for a study of the band edges with spin–orbit coupling used 8.8 vCPU-minutes."]}}